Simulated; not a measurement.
{"formula": "Rb2Nd(NO3)5·4H2O", "space_group": "Cc", "property": "electric field gradients and quadrupole couplings", "method": {"name": "r²SCAN", "program": "our DFT code", "known_error": "In our tests on 74 crystals, 83 quadrupole couplings of various elements lay typically 10% from the measured ones, and within 25% four times in five, though small ones can be far off."}, "notes": ["The gradients are for atoms at rest. Vzz is the tensor's principal value of largest size. A coupling is the size of eQVzz/h, for the isotope's tabulated quadrupole moment Q (Stone, IAEA, INDC(NDS)-0833, 2021). A site's number counts its element's sites in the structure's order.", "Our tests had no ²H, and no ¹⁴N in a molecule. Where water or a CH₃, NH₃ or NH₄ group turns, a measured coupling is an average, and can be far smaller.", "Any hyperfine field from the 4f moments of Nd is left out.", "The remaining notes are on the crystal's structure and ground state.", "Nd is calculated as trivalent, with its 4f electrons held in the core, so their moment and levels are left out. Its PAW file is pslibrary's, regenerated with an added f projector that was set by agreement with VASP.", "The gap in r²SCAN is usually too narrow, but the 4f levels that are left out, above all Pr's and Tb's, can really lie inside a wide gap, and make the real one narrower still."], "caution": "Some of these results are doubtful; see the notes after them.", "structure": {"cell": {"a": 10.958, "b": 8.892, "c": 17.946, "beta": 102.29}, "sites": [["Rb", "4a", -0.0011, 0.1019, -0.008], ["Rb", "4a", 0.0822, 0.3945, 0.5425], ["Nd", "4a", 0.2802, 0.0609, 0.2259], ["N", "4a", 0.2674, 0.0488, 0.8856], ["N", "4a", 0.2693, 0.3384, 0.3216], ["N", "4a", 0.2734, 0.287, 0.7218], ["N", "4a", 0.3006, 0.0965, 0.577], ["N", "4a", 0.3045, 0.3149, 0.1134], ["H", "4a", -0.0024, 0.0331, 0.6812], ["H", "4a", 0.0622, 0.4015, 0.8805], ["H", "4a", 0.0701, 0.1444, 0.3885], ["H", "4a", 0.065, 0.3589, 0.753], ["H", "4a", 0.0666, 0.4682, 0.2637], ["H", "4a", 0.1788, 0.3636, 0.9419], ["H", "4a", 0.4613, 0.2429, 0.8884], ["H", "4a", 0.4929, 0.3629, 0.6992], ["O", "4a", 0.0166, 0.1861, 0.4199], ["O", "4a", 0.0165, 0.4421, 0.767], ["O", "4a", 0.0451, 0.06, 0.1833], ["O", "4a", 0.0896, 0.3753, 0.934], ["O", "4a", 0.1783, 0.3058, 0.267], ["O", "4a", 0.1807, 0.0289, 0.3456], ["O", "4a", 0.1857, 0.2121, 0.7399], ["O", "4a", 0.1977, 0.0946, 0.5988], ["O", "4a", 0.2049, 0.2419, 0.1095], ["O", "4a", 0.2598, 0.1012, 0.9476], ["O", "4a", 0.26, 0.4198, 0.7034], ["O", "4a", 0.265, 0.4457, 0.3636], ["O", "4a", 0.3186, 0.1852, 0.5281], ["O", "4a", 0.3171, 0.406, 0.064], ["O", "4a", 0.3624, 0.0705, 0.8574], ["O", "4a", 0.3637, 0.2537, 0.3304], ["O", "4a", 0.3743, 0.2177, 0.7218], ["O", "4a", 0.3831, 0.0053, 0.6093], ["O", "4a", 0.392, 0.2902, 0.1708]], "relaxed_in": "r²SCAN", "starting_structure": "a calculated one from the Materials Project"}, "values": {"sites": {"Rb1": {"Vzz_1e21_V_per_m2": -2.96, "asymmetry": 0.3, "isotope": "87Rb", "quadrupole_coupling_size_MHz": 9.54, "highest_NQR_line_MHz": 4.84}, "Rb2": {"Vzz_1e21_V_per_m2": 2.99, "asymmetry": 0.77, "isotope": "87Rb", "quadrupole_coupling_size_MHz": 9.67, "highest_NQR_line_MHz": 5.29}, "Nd": {"Vzz_1e21_V_per_m2": null}, "N1": {"Vzz_1e21_V_per_m2": 0.52, "asymmetry": 0.77, "Vzz_axis": "at 87° to its shortest bond (to O)", "isotope": "14N", "quadrupole_coupling_size_MHz": 0.257, "highest_NQR_line_MHz": 0.242}, "N2": {"Vzz_1e21_V_per_m2": 0.54, "asymmetry": 0.42, "Vzz_axis": "at 77° to its shortest bond (to O)", "isotope": "14N", "quadrupole_coupling_size_MHz": 0.267, "highest_NQR_line_MHz": 0.228}, "N3": {"Vzz_1e21_V_per_m2": 0.47, "asymmetry": 0.4, "Vzz_axis": "at 89° to its shortest bond (to O)", "isotope": "14N", "quadrupole_coupling_size_MHz": 0.235, "highest_NQR_line_MHz": 0.199}, "N4": {"Vzz_1e21_V_per_m2": 0.36, "asymmetry": 0.68, "Vzz_axis": "at 88° to its shortest bond (to O)", "isotope": "14N", "quadrupole_coupling_size_MHz": 0.178, "highest_NQR_line_MHz": 0.164}, "N5": {"Vzz_1e21_V_per_m2": 0.37, "asymmetry": 0.92, "Vzz_axis": "at 81° to its shortest bond (to O)", "isotope": "14N", "quadrupole_coupling_size_MHz": 0.185, "highest_NQR_line_MHz": 0.181}, "H1": {"Vzz_1e21_V_per_m2": 3.73, "asymmetry": 0.13, "isotope": "2H", "quadrupole_coupling_size_MHz": 0.257, "highest_NQR_line_MHz": 0.201}, "H2": {"Vzz_1e21_V_per_m2": 3.92, "asymmetry": 0.12, "isotope": "2H", "quadrupole_coupling_size_MHz": 0.271, "highest_NQR_line_MHz": 0.211}, "H3": {"Vzz_1e21_V_per_m2": 3.92, "asymmetry": 0.12, "isotope": "2H", "quadrupole_coupling_size_MHz": 0.271, "highest_NQR_line_MHz": 0.212}, "H4": {"Vzz_1e21_V_per_m2": 3.68, "asymmetry": 0.12, "isotope": "2H", "quadrupole_coupling_size_MHz": 0.255, "highest_NQR_line_MHz": 0.199}, "H5": {"Vzz_1e21_V_per_m2": 3.57, "asymmetry": 0.12, "isotope": "2H", "quadrupole_coupling_size_MHz": 0.247, "highest_NQR_line_MHz": 0.192}, "H6": {"Vzz_1e21_V_per_m2": 4.37, "asymmetry": 0.1, "isotope": "2H", "quadrupole_coupling_size_MHz": 0.302, "highest_NQR_line_MHz": 0.234}, "H7": {"Vzz_1e21_V_per_m2": 3.94, "asymmetry": 0.12, "isotope": "2H", "quadrupole_coupling_size_MHz": 0.273, "highest_NQR_line_MHz": 0.212}, "H8": {"Vzz_1e21_V_per_m2": 3.75, "asymmetry": 0.13, "isotope": "2H", "quadrupole_coupling_size_MHz": 0.259, "highest_NQR_line_MHz": 0.203}, "O1": {"Vzz_1e21_V_per_m2": -14.5, "asymmetry": 0.81, "isotope": "17O", "quadrupole_coupling_size_MHz": 8.99, "highest_NQR_line_MHz": 2.45}, "O2": {"Vzz_1e21_V_per_m2": -13.7, "asymmetry": 0.78, "isotope": "17O", "quadrupole_coupling_size_MHz": 8.46, "highest_NQR_line_MHz": 2.32}, "O3": {"Vzz_1e21_V_per_m2": -14.4, "asymmetry": 0.74, "isotope": "17O", "quadrupole_coupling_size_MHz": 8.94, "highest_NQR_line_MHz": 2.47}, "O4": {"Vzz_1e21_V_per_m2": -15.3, "asymmetry": 0.8, "isotope": "17O", "quadrupole_coupling_size_MHz": 9.48, "highest_NQR_line_MHz": 2.59}, "O5": {"Vzz_1e21_V_per_m2": 21.6, "asymmetry": 0.51, "isotope": "17O", "quadrupole_coupling_size_MHz": 13.4, "highest_NQR_line_MHz": 3.84}, "O6": {"Vzz_1e21_V_per_m2": 21.6, "asymmetry": 0.6, "isotope": "17O", "quadrupole_coupling_size_MHz": 13.4, "highest_NQR_line_MHz": 3.78}, "O7": {"Vzz_1e21_V_per_m2": 21.6, "asymmetry": 0.6, "isotope": "17O", "quadrupole_coupling_size_MHz": 13.4, "highest_NQR_line_MHz": 3.78}, "O8": {"Vzz_1e21_V_per_m2": 21.7, "asymmetry": 0.65, "isotope": "17O", "quadrupole_coupling_size_MHz": 13.4, "highest_NQR_line_MHz": 3.77}, "O9": {"Vzz_1e21_V_per_m2": 21.4, "asymmetry": 0.69, "isotope": "17O", "quadrupole_coupling_size_MHz": 13.2, "highest_NQR_line_MHz": 3.68}, "O10": {"Vzz_1e21_V_per_m2": -20.5, "asymmetry": 0.99, "isotope": "17O", "quadrupole_coupling_size_MHz": 12.7, "highest_NQR_line_MHz": 3.37}, "O11": {"Vzz_1e21_V_per_m2": -20.9, "asymmetry": 0.95, "isotope": "17O", "quadrupole_coupling_size_MHz": 12.9, "highest_NQR_line_MHz": 3.44}, "O12": {"Vzz_1e21_V_per_m2": -20.8, "asymmetry": 0.95, "isotope": "17O", "quadrupole_coupling_size_MHz": 12.8, "highest_NQR_line_MHz": 3.43}, "O13": {"Vzz_1e21_V_per_m2": -20.6, "asymmetry": 0.98, "isotope": "17O", "quadrupole_coupling_size_MHz": 12.8, "highest_NQR_line_MHz": 3.39}, "O14": {"Vzz_1e21_V_per_m2": 20.8, "asymmetry": 0.98, "isotope": "17O", "quadrupole_coupling_size_MHz": 12.9, "highest_NQR_line_MHz": 3.41}, "O15": {"Vzz_1e21_V_per_m2": 21.5, "asymmetry": 0.6, "isotope": "17O", "quadrupole_coupling_size_MHz": 13.3, "highest_NQR_line_MHz": 3.76}, "O16": {"Vzz_1e21_V_per_m2": 21.3, "asymmetry": 0.64, "isotope": "17O", "quadrupole_coupling_size_MHz": 13.2, "highest_NQR_line_MHz": 3.71}, "O17": {"Vzz_1e21_V_per_m2": 21.5, "asymmetry": 0.62, "isotope": "17O", "quadrupole_coupling_size_MHz": 13.3, "highest_NQR_line_MHz": 3.75}, "O18": {"Vzz_1e21_V_per_m2": 21.4, "asymmetry": 0.68, "isotope": "17O", "quadrupole_coupling_size_MHz": 13.3, "highest_NQR_line_MHz": 3.7}, "O19": {"Vzz_1e21_V_per_m2": 21.5, "asymmetry": 0.59, "isotope": "17O", "quadrupole_coupling_size_MHz": 13.3, "highest_NQR_line_MHz": 3.77}}}, "ground_state": {"method": "r²SCAN", "program": "our DFT code", "energy_above_hull_meV_per_atom": 4, "magnetic_order_without_4f_moments": "none"}, "notes_on_the_results": {"notes": ["In 10²¹ V/m², Vzz comes out as −5.95 (asymmetry 0.75) at Nd. That isn't given as a value, since the 4f electrons are frozen as a round shell, which leaves out their own gradient.", "By Löwdin's projections, N1's p orbital along the axis of Vzz holds 0.98 electrons, and the two across it 1.07 each on average; N2's p orbital along the axis of Vzz holds 0.98 electrons, and the two across it 1.07 each on average; N3's p orbital along the axis of Vzz holds 0.99 electrons, and the two across it 1.07 each on average. These counts move charge from anions to cations, so they compare only between sites with like neighbours, and to about 0.03 electron. In our tests an imbalance of under 0.2 electron followed the gradient poorly.", "Where the asymmetry is near 1, Vzz's sign and axis say little."]}, "run_times": {"this_property": ["Our DFT code, r²SCAN single point with electric field gradients (70 atoms, 64 k-points): 70 s on 16 vCPUs (AMD EPYC).", "Our DFT code, r²SCAN single point (70 atoms, 64 k-points): 88 s on 16 vCPUs (AMD EPYC).", "Together these used 42 vCPU-minutes."]}}